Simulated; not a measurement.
{"formula": "La2Zn3Ga4Sn", "space_group": "P-4m2", "property": "Bader charges", "method": {"name": "r²SCAN, with Bader's analysis of the density", "program": "our DFT code", "known_error": "In our tests on over 100 crystals, our DFT code's and VASP's mean charges of an element differed by 0.01 e in the median, and by about 0.3 e at most, in perchlorates, where our DFT code's match a calculation with all the electrons."}, "notes": ["Sites are numbered by element in the order of the structure's list, and are given only where an element's atoms differ by 0.05 e or more.", "A Bader charge is not an oxidation state: in a salt it's usually smaller, and in an alloy it also counts how the atoms share the space.", "Our own script averages the atoms' charges, and gives any maximum of the density on a bond between two like atoms of a non-metal or metalloid to those atoms.", "Electrons between the atoms, as in an electride, count as an atom's unless the density has a maximum there.", "The values leave out spin–orbit coupling.", "The remaining notes are on the crystal's structure and ground state.", "r²SCAN puts grey tin, the reference for Sn, about 0.1 eV per atom too far below white tin, the metal (against the real difference in Mehl et al., arXiv:2010.07168). So a metal's formation energy can be about 0.1 eV too high for each Sn atom, as our fit to measured intermetallics also finds, with a wide scatter. That changes its energy above the hull only where elemental Sn is a competing phase."], "structure": {"cell": {"a": 4.396, "c": 10.67}, "sites": [["La", "2g", 0, 0.5, 0.2611], ["Zn", "1a", 0, 0, 0], ["Zn", "2g", 0, 0.5, 0.6235], ["Ga", "1c", 0.5, 0.5, 0.5], ["Ga", "1d", 0, 0, 0.5], ["Ga", "2g", 0, 0.5, 0.8515], ["Sn", "1b", 0.5, 0.5, 0]], "relaxed_in": "r²SCAN", "starting_structure": "a calculated one from the Alexandria database"}, "values": {"mean_charges_e": {"La": 1.46, "Zn": -0.27, "Ga": -0.44, "Sn": -0.33}, "charges_of_unlike_sites_e": {"Zn1": -0.17, "Zn2": -0.33, "Ga1": -0.39, "Ga2": -0.39, "Ga3": -0.49}, "mean_basin_volumes_Å3": {"La": 23.5, "Zn": 17.6, "Ga": 20.3, "Sn": 25.3}}, "ground_state": {"method": "r²SCAN", "program": "our DFT code", "energy_above_hull_meV_per_atom": 51, "magnetic_order": "none"}, "run_times": {"this_property": ["Our DFT code, r²SCAN single point with Bader charges (10 atoms, 432 k-points): 40 s on 4 vCPUs (AMD EPYC)."]}}